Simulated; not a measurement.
{"formula": "TlCuThSe3", "space_group": "Cmcm", "property": "lattice thermal conductivity", "of": {"temperature_K": 300}, "method": {"name": "the phonons' Boltzmann equation by relaxation times, with three-phonon and isotope scattering, and wave-like tunnelling between branches, on forces from r²SCAN+rVV10", "program": "The DFT code and phono3py 4.13, with our own scripts for the force constants", "known_error": "In our tests near 300 K, some in PBEsol, crystals that were too anharmonic for this method or had imaginary modes came out at 0.3 to 4 times the measured value."}, "notes": ["An element's sites are numbered in the order in which the structure lists them.", "Wavevectors q are in the reciprocal axes of the conventional cell. After ≡ comes the shortest equivalent one.", "The vibrations are calculated without spin–orbit coupling, which can shift them with such heavy atoms.", "The remaining notes are on the crystal's structure and ground state.", "r²SCAN+rVV10 puts Cu's and Ag's filled d levels too high, so such a compound's gap is typically 0.6 to 1.1 eV too narrow, and can close."], "caution": "Some of these results are doubtful; see the notes after them.", "values": {"conductivity_W_per_m_K": null}, "structure": {"cell": {"a": 4.173, "b": 14.232, "c": 10.887}, "sites": [["Tl", "4c", 0, 0.2518, 0.25], ["Cu", "4c", 0, 0.5343, 0.25], ["Th", "4a", 0, 0, 0], ["Se", "4c", 0, 0.9328, 0.25], ["Se", "8f", 0, 0.367, 0.5664]], "relaxed_in": "r²SCAN+rVV10", "starting_structure": "a measured one from the Crystallography Open Database"}, "ground_state": {"method": "r²SCAN+rVV10", "program": "dft", "energy_above_hull_meV_per_atom": 0, "magnetic_order": "none"}, "notes_on_the_results": {"notes": ["The conductivity isn't settled, since the fitted force constants give imaginary phonons, among them one of 5i cm⁻¹ at the zone-boundary point q = (1, 0, 0) ≡ (0, 1, 0) (in the Brillouin zone of Cmcm), moving the atoms mostly along c, with 46% of its kinetic energy on Tl, 25% on Se (20% on Se2) and 25% on Th, which may be the fit's error or a real instability.", "With the imaginary modes simply left out, phono3py gives 1.1 W/(m K) at 300 K, as a mean over directions, with principal values from 0.53 to 1.6. That is by relaxation times and tunnelling, and without four-phonon scattering. It may be far off, and counts as no value. In our test in DFT, five real crystals with modes of up to 110i cm⁻¹ came out at 0.3 to 1.9 times their measured conductivities.", "Its harmonic spectrum, by frozen waves, leaves it unsettled whether any mode is imaginary. The lowest came out at 4i cm⁻¹ at the zone-boundary point q = (1, 0, 0) ≡ (0, 1, 0)."]}, "run_times": {"this_property": ["Drawing of randomly displaced supercells: 2 s on 4 vCPUs (AMD EPYC).", "r²SCAN+rVV10 single point, 122 runs: from 10 s (36 atoms, 2×2×2 k-mesh) to 82 s (60 atoms, 18 k-points) on 16 vCPUs, summing to 56 min.", "r²SCAN DFPT permittivity and Born charges with their ground state (12 atoms, 81 k-points, further k-points of its own for the field's response): 39 s on 16 vCPUs (AMD EPYC).", "phono3py, harmonic phonons, after a fit of force constants to given forces (12 atoms, 750 q-points): 55 s on 16 vCPUs (AMD EPYC).", "phono3py, phonon Boltzmann transport by relaxation times with three-phonon scattering, after a fit of force constants to given forces (12 atoms, 750 q-points): 2.4 min on 16 vCPUs (AMD EPYC).", "Together these used 16 vCPU-hours."]}}